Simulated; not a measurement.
{"formula": "SnPO3F", "space_group": "P2_1/c", "property": "point defect", "of": {"defect": "interstitial O"}, "method": {"name": "HSE06 supercell at one k-point, with the atoms held where r²SCAN+rVV10 left them after a search in PBEsol, and corrected for its size", "program": "VASP 6.6.1, with our DFT code for the band gap and the permittivities, and pydefect 0.10.1 for the correction", "known_error": "This sort of defect wasn't checked systematically, but donors' levels deeper than 0.1 eV were 0.3 eV from measured ones on average, and anion vacancies' 0.5 eV."}, "notes": ["Charges from 0 to −2 were calculated, in a supercell of 96 atoms whose images lie 10.3 Å apart. There, at one mean-value k-point, away from Γ, VASP relaxed twelve defect structures with PBEsol, and then, with r²SCAN+rVV10, the best at each charge that the defect held. A relaxation stops, often at its first step in the second functional, once it is predicted to gain under 4 meV more in the first or 8 meV in the second, and that gain is counted. One that runs out of steps may have up to 50 meV left. The size correction (after Kumagai and Oba) uses a static permittivity of 7.8 to 8.9 by axis.", "The remaining notes are on the crystal's structure and ground state.", "The gap in r²SCAN+rVV10 is typically 20 to 30% too narrow, by our tests."], "caution": "Some of these results are doubtful; see the notes after them.", "structure": {"cell": {"a": 4.623, "b": 12.443, "c": 6.099, "beta": 98.1}, "sites": [["Sn", "4e", 0.0289, 0.1249, 0.2655], ["P", "4e", 0.4029, 0.6483, 0.8419], ["O", "4e", 0.2132, 0.7302, 0.7071], ["O", "4e", 0.2401, 0.5752, 0.9829], ["O", "4e", 0.3138, 0.1948, 0.5387], ["F", "4e", 0.4998, 0.5718, 0.6614]], "relaxed_in": "r²SCAN+rVV10", "starting_structure": "a calculated one from the Materials Project"}, "values": {"host_band_gap_eV": 4.45, "stable_charges": [0, -2], "further_charges_may_be_stable": true, "transition_levels": [{"charges": "0/-2", "above_valence_band_eV": 3.35, "below_conduction_band_eV": 1.11}]}, "ground_state": {"method": "r²SCAN+rVV10", "program": "our DFT code", "energy_above_hull_meV_per_atom": 0, "magnetic_order": "none"}, "notes_on_the_results": {"notes": ["VASP then ran HSE06 on three of the defect's structures and on the perfect cell, with the atoms held. Those are the states that were stable in r²SCAN or might become so, and the hybrid hasn't tested any other charge. The valence-band top is the perfect cell's highest level, moved by r²SCAN's step from its k-point to the true top, and the gap of 4.5 eV is HSE06's by our DFT code. These values leave out spin–orbit coupling, which narrows the ground state's gap by 0.02 eV.", "As the Fermi level rises through the gap, the defect's charge goes from 0 to −2. (0/−2) lies 3.35 eV above the valence-band top and 1.11 eV below the conduction-band bottom. It takes more than one electron at once (negative U), and there the charge −1 lies 0.10 eV higher. No positive state was found to be stable in the gap.", "Counting from the valence-band top, the study from r²SCAN+rVV10's energies, in the same gap, has (0/−2) at 3.28 eV.", "At a charge of −2, it has 2 Sn at 1.98 Å. At a charge of 0, it has 1 P at 1.55 Å and 1 Sn at 2.09 Å, and one F atom has moved 3.2 Å away from it.", "No run was made at a positive charge, since the search stops where PBEsol shows no level of the defect's own for more holes, so such a state isn't ruled out.", "Only its likeliest places were calculated, so a lower one may have been missed. At a charge of 0 it has pushed one F so far that it may have taken that atom's site, and left that atom as the interstitial. The two may then cost less apart. Only the nearest neighbours are listed, so longer bonds may be left out.", "HSE06 often makes so wide a gap too narrow, by a few tenths of an eV or, in the widest, by over 2 eV, so levels may lie further from one edge or both than is given, and one just inside the true gap may be missed."]}, "run_times": {"this_property": ["Our DFT code, r²SCAN single point (24 atoms, 24 k-points): 14 s on 4 vCPUs (AMD EPYC).", "Our DFT code, r²SCAN single point (24 atoms, 112 k-points): 11 s on 16 vCPUs (AMD EPYC).", "Our DFT code, r²SCAN single point with band energies, 3 runs (24 atoms): from 7 s (24 k-points, bands at 24 k-points) to 13 s (56 k-points, bands at 4 k-points) on 16 vCPUs (AMD EPYC), summing to 33 s.", "Our DFT code, HSE06 single point with band energies (24 atoms, 18 k-points, bands at 1 k-point): 2.1 min on 16 vCPUs (AMD EPYC).", "Our DFT code, r²SCAN DFPT Γ-point phonons, permittivity and Born charges with their ground state (24 atoms, 24 k-points, further k-points of its own for the field's response): 65 s on 16 vCPUs (AMD EPYC).", "pydefect, finite-size charge corrections, 8 runs: 2 to 3 s each on 4 vCPUs (AMD EPYC), summing to 23 s.", "Its runs, timed or not, include those on the perfect crystal, and the semilocal search for the defect's structures."]}}